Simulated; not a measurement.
{"series": "A free film of AlN, about 1.5 nm thick, at its crystal's own lattice, bare", "what_changes": "the phase and its face", "about": "These values are gathered from the members' own records, and the series may have further members that aren't given here. A pair of members is compared in the methods that have both. The methods disagree on it if two put it in opposite orders, each by more than any stated margin, and it's otherwise too close to tell if one is within that margin. Signs are counted likewise. A percentage is null where the mean size is within the margin. Agreement between methods doesn't show that they're right.", "quantities": [{"quantity": "the mean surface energy of its two faces, in J/m²", "methods_and_checks": ["Single points, in VASP unless another code is named, on r²SCAN+rVV10 structures that the learned potential PET-MAD searched, at 0 K with static nuclei. One-shot HSE06 is HSE06's energy and levels on r²SCAN+rVV10's orbitals, without self-consistency. r²SCAN+rVV10's bare surface energies, as means over Wulff shapes, against 17 measured on oxides, nearly all by calorimetry on powders: 28% off on average (our mark is 25%), and 7 are too large in size; the changes between them are 79% off (mark 50%), and 37 of 49 go the right way. This missed our marks. The measurements disagree too: monoclinic ZrO2 has 3.45 J/m² by its heat of solution (Radha et al., 2009), and 1.93 by that of adsorbing water (Drazin and Castro, 2015). r²SCAN+rVV10's shifts of the outer atoms, against 18 from diffraction on TiO2, Al2O3, MgO and ZnO: 64% off on average (our mark is 40%), and 12 are too large in size; 16 of 18 have the right sign. This missed our marks. A search with twice the effort, from another seed, found a lower form, by over 0.02 J/m², in 0 of 40 bare films that keep their phase. The largest gain was 0.00 J/m², or 0% of their mean surface energy. The records give the forms so found, but a film with no such start may have missed as much."], "members": [{"member": "body-centred tetragonal (P4₂/mnm), (100) with 6 layers (1.6 nm)", "r²SCAN+rVV10": 1.937, "r²SCAN": 1.76, "PBEsol": 1.695, "LDA": 1.781, "one-shot HSE06": 1.669, "HSE06": 1.665}, {"member": "layered hexagonal (P6₃/mmc), (0001) with 8 layers (1.7 nm)", "r²SCAN+rVV10": 1.178, "r²SCAN": 0.962, "PBEsol": 0.954, "LDA": 1.114, "one-shot HSE06": 0.885, "HSE06": 0.884}, {"member": "rock salt (Fm-3m), (100) with 8 layers (1.6 nm)", "r²SCAN+rVV10": 1.813, "r²SCAN": 1.54, "PBEsol": 1.512, "LDA": 1.708, "one-shot HSE06": 1.488, "HSE06": 1.488}, {"member": "rock salt (Fm-3m), (110) with 10 layers (1.4 nm)", "r²SCAN+rVV10": 3.817, "r²SCAN": 3.549, "PBEsol": 3.426, "LDA": 3.592, "one-shot HSE06": 3.528, "HSE06": 3.52}, {"member": "wurtzite (P6₃mc), (0001) with 6 layers (1.5 nm)", "note": "A film that we count as having left this phase is 0.69 J/m² lower in r²SCAN+rVV10. Its faces have over 11 μC/cm² of uncancelled charge. The gap of the film is closed in r²SCAN+rVV10, so electrons may have moved between its faces or into empty states. Its k-mesh is then too coarse, so its energies and the vacuum's step are unsure, and no band edge is given. Any faces with which it leaves its phase are passed over, so its faces needn't be those that it has at other thicknesses."}, {"member": "wurtzite (P6₃mc), (10-10) with 6 layers (1.6 nm)", "r²SCAN+rVV10": 2.643, "r²SCAN": 2.448, "PBEsol": 2.355, "LDA": 2.464, "one-shot HSE06": 2.365, "HSE06": 2.359}, {"member": "wurtzite (P6₃mc), (11-20) with 10 layers (1.6 nm)", "r²SCAN+rVV10": 2.743, "r²SCAN": 2.542, "PBEsol": 2.444, "LDA": 2.581, "one-shot HSE06": 2.453}, {"member": "zinc blende (F-43m), (110) with 10 layers (1.5 nm)", "r²SCAN+rVV10": 2.749, "r²SCAN": 2.548, "PBEsol": 2.459, "LDA": 2.594, "one-shot HSE06": 2.461, "HSE06": 2.454}], "agreement": {"margin": 0.02, "all methods": {"on_each_member's_sign": {"agree": 7, "disagree": 0}, "on_each_pair's_order": {"agree": 20, "disagree": 0, "too_close_to_tell": 1}}, "r²SCAN against r²SCAN+rVV10": {"on_each_member's_sign": {"agree": 7, "disagree": 0}, "on_each_pair's_order": {"agree": 20, "disagree": 0, "too_close_to_tell": 1}, "mean_difference": -0.219, "mean_absolute_difference_as_percent_of_the_mean_size": 9.1, "mean_absolute_difference_in_changes_between_members_as_percent_of_their_mean_size": 4.2}, "PBEsol against r²SCAN+rVV10": {"on_each_member's_sign": {"agree": 7, "disagree": 0}, "on_each_pair's_order": {"agree": 20, "disagree": 0, "too_close_to_tell": 1}, "mean_difference": -0.291, "mean_absolute_difference_as_percent_of_the_mean_size": 12.1, "mean_absolute_difference_in_changes_between_members_as_percent_of_their_mean_size": 5.9}, "LDA against r²SCAN+rVV10": {"on_each_member's_sign": {"agree": 7, "disagree": 0}, "on_each_pair's_order": {"agree": 20, "disagree": 0, "too_close_to_tell": 1}, "mean_difference": -0.149, "mean_absolute_difference_as_percent_of_the_mean_size": 6.2, "mean_absolute_difference_in_changes_between_members_as_percent_of_their_mean_size": 6.0}, "one-shot HSE06 against r²SCAN+rVV10": {"on_each_member's_sign": {"agree": 7, "disagree": 0}, "on_each_pair's_order": {"agree": 20, "disagree": 0, "too_close_to_tell": 1}, "mean_difference": -0.29, "mean_absolute_difference_as_percent_of_the_mean_size": 12.0, "mean_absolute_difference_in_changes_between_members_as_percent_of_their_mean_size": 1.9}, "HSE06 against r²SCAN+rVV10": {"on_each_member's_sign": {"agree": 6, "disagree": 0}, "on_each_pair's_order": {"agree": 15, "disagree": 0}, "mean_difference": -0.294, "mean_absolute_difference_as_percent_of_the_mean_size": 12.5, "mean_absolute_difference_in_changes_between_members_as_percent_of_their_mean_size": 1.8}}}, {"quantity": "the film's energy over the compound's usual crystal, in meV per cation", "methods_and_checks": ["Single points, in VASP unless another code is named, on r²SCAN+rVV10 structures that the learned potential PET-MAD searched, at 0 K with static nuclei. One-shot HSE06 is HSE06's energy and levels on r²SCAN+rVV10's orbitals, without self-consistency. r²SCAN+rVV10's bare surface energies, as means over Wulff shapes, against 17 measured on oxides, nearly all by calorimetry on powders: 28% off on average (our mark is 25%), and 7 are too large in size; the changes between them are 79% off (mark 50%), and 37 of 49 go the right way. This missed our marks. The measurements disagree too: monoclinic ZrO2 has 3.45 J/m² by its heat of solution (Radha et al., 2009), and 1.93 by that of adsorbing water (Drazin and Castro, 2015). r²SCAN+rVV10's shifts of the outer atoms, against 18 from diffraction on TiO2, Al2O3, MgO and ZnO: 64% off on average (our mark is 40%), and 12 are too large in size; 16 of 18 have the right sign. This missed our marks. A search with twice the effort, from another seed, found a lower form, by over 0.02 J/m², in 0 of 40 bare films that keep their phase. The largest gain was 0.00 J/m², or 0% of their mean surface energy. The records give the forms so found, but a film with no such start may have missed as much."], "members": [{"member": "body-centred tetragonal (P4₂/mnm), (100) with 6 layers (1.6 nm)", "r²SCAN+rVV10": 400.7, "r²SCAN": 362.6, "PBEsol": 364.8, "LDA": 383.7, "one-shot HSE06": 350.3, "HSE06": 349.6}, {"member": "layered hexagonal (P6₃/mmc), (0001) with 8 layers (1.7 nm)", "r²SCAN+rVV10": 383.9, "r²SCAN": 362.4, "PBEsol": 323.1, "LDA": 340.6, "one-shot HSE06": 356.7, "HSE06": 356.9}, {"member": "rock salt (Fm-3m), (100) with 8 layers (1.6 nm)", "r²SCAN+rVV10": 518.9, "r²SCAN": 526.1, "PBEsol": 398.8, "LDA": 404.5, "one-shot HSE06": 502.9, "HSE06": 501.8}, {"member": "rock salt (Fm-3m), (110) with 10 layers (1.4 nm)", "r²SCAN+rVV10": 836.2, "r²SCAN": 839.7, "PBEsol": 698.2, "LDA": 702.9, "one-shot HSE06": 820.1, "HSE06": 817.9}, {"member": "wurtzite (P6₃mc), (0001) with 6 layers (1.5 nm)", "note": "A film that we count as having left this phase is 0.69 J/m² lower in r²SCAN+rVV10. Its faces have over 11 μC/cm² of uncancelled charge. The gap of the film is closed in r²SCAN+rVV10, so electrons may have moved between its faces or into empty states. Its k-mesh is then too coarse, so its energies and the vacuum's step are unsure, and no band edge is given. Any faces with which it leaves its phase are passed over, so its faces needn't be those that it has at other thicknesses.", "r²SCAN+rVV10": 693.8, "r²SCAN": 664.1, "PBEsol": 626.0, "LDA": 643.2}, {"member": "wurtzite (P6₃mc), (10-10) with 6 layers (1.6 nm)", "r²SCAN+rVV10": 423.8, "r²SCAN": 392.6, "PBEsol": 377.6, "LDA": 395.1, "one-shot HSE06": 379.2, "HSE06": 378.3}, {"member": "wurtzite (P6₃mc), (11-20) with 10 layers (1.6 nm)", "r²SCAN+rVV10": 457.1, "r²SCAN": 423.7, "PBEsol": 407.3, "LDA": 430.0, "one-shot HSE06": 408.7}, {"member": "zinc blende (F-43m), (110) with 10 layers (1.5 nm)", "r²SCAN+rVV10": 509.4, "r²SCAN": 476.1, "PBEsol": 457.8, "LDA": 481.1, "one-shot HSE06": 464.7, "HSE06": 463.7}], "agreement": {"margin": 3.0, "all methods": {"on_each_member's_sign": {"agree": 8, "disagree": 0}, "on_each_pair's_order": {"agree": 25, "disagree": 3}}, "r²SCAN against r²SCAN+rVV10": {"on_each_member's_sign": {"agree": 8, "disagree": 0}, "on_each_pair's_order": {"agree": 27, "disagree": 0, "too_close_to_tell": 1}, "mean_difference": -22.1, "mean_absolute_difference_as_percent_of_the_mean_size": 4.7, "mean_absolute_difference_in_changes_between_members_as_percent_of_their_mean_size": 10.8}, "PBEsol against r²SCAN+rVV10": {"on_each_member's_sign": {"agree": 8, "disagree": 0}, "on_each_pair's_order": {"agree": 26, "disagree": 2}, "mean_difference": -71.3, "mean_absolute_difference_as_percent_of_the_mean_size": 13.5, "mean_absolute_difference_in_changes_between_members_as_percent_of_their_mean_size": 23.1}, "LDA against r²SCAN+rVV10": {"on_each_member's_sign": {"agree": 8, "disagree": 0}, "on_each_pair's_order": {"agree": 26, "disagree": 2}, "mean_difference": -55.3, "mean_absolute_difference_as_percent_of_the_mean_size": 10.5, "mean_absolute_difference_in_changes_between_members_as_percent_of_their_mean_size": 26.8}, "one-shot HSE06 against r²SCAN+rVV10": {"on_each_member's_sign": {"agree": 7, "disagree": 0}, "on_each_pair's_order": {"agree": 20, "disagree": 1}, "mean_difference": -35.3, "mean_absolute_difference_as_percent_of_the_mean_size": 7.0, "mean_absolute_difference_in_changes_between_members_as_percent_of_their_mean_size": 11.0}, "HSE06 against r²SCAN+rVV10": {"on_each_member's_sign": {"agree": 6, "disagree": 0}, "on_each_pair's_order": {"agree": 14, "disagree": 1}, "mean_difference": -34.1, "mean_absolute_difference_as_percent_of_the_mean_size": 6.7, "mean_absolute_difference_in_changes_between_members_as_percent_of_their_mean_size": 10.0}}}, {"quantity": "the film's gap, in eV", "methods_and_checks": ["Single points, in VASP unless another code is named, on r²SCAN+rVV10 structures that the learned potential PET-MAD searched, at 0 K with static nuclei. One-shot HSE06 is HSE06's energy and levels on r²SCAN+rVV10's orbitals, without self-consistency. The crystals' ionisation energies in HSE06, one-shot or self-consistent, against 9 from photoemission on oxides and GaN: 7% off on average (our mark is 10%), and 3 are too large in size; the changes between them are 71% off (mark 50%), and 24 of 27 go the right way. This missed our marks. A search with twice the effort, from another seed, found a lower form, by over 0.02 J/m², in 0 of 40 bare films that keep their phase. The largest gain was 0.00 J/m², or 0% of their mean surface energy. The records give the forms so found, but a film with no such start may have missed as much. One-shot gaps are wider than self-consistent ones by 10% in TiO2, 32% in CeO2, and within 5% of them in our other compounds that had both."], "members": [{"member": "body-centred tetragonal (P4₂/mnm), (100) with 6 layers (1.6 nm)", "r²SCAN+rVV10": 3.74, "one-shot HSE06": 4.43, "HSE06": 4.44}, {"member": "layered hexagonal (P6₃/mmc), (0001) with 8 layers (1.7 nm)", "r²SCAN+rVV10": 3.84, "one-shot HSE06": 4.49, "HSE06": 4.47}, {"member": "rock salt (Fm-3m), (100) with 8 layers (1.6 nm)", "r²SCAN+rVV10": 3.79, "one-shot HSE06": 4.42, "HSE06": 4.34}, {"member": "rock salt (Fm-3m), (110) with 10 layers (1.4 nm)", "r²SCAN+rVV10": 1.6, "one-shot HSE06": 2.42, "HSE06": 2.4}, {"member": "wurtzite (P6₃mc), (0001) with 6 layers (1.5 nm)", "note": "A film that we count as having left this phase is 0.69 J/m² lower in r²SCAN+rVV10. Its faces have over 11 μC/cm² of uncancelled charge. The gap of the film is closed in r²SCAN+rVV10, so electrons may have moved between its faces or into empty states. Its k-mesh is then too coarse, so its energies and the vacuum's step are unsure, and no band edge is given. Any faces with which it leaves its phase are passed over, so its faces needn't be those that it has at other thicknesses."}, {"member": "wurtzite (P6₃mc), (10-10) with 6 layers (1.6 nm)", "r²SCAN+rVV10": 3.21, "one-shot HSE06": 3.97, "HSE06": 3.97}, {"member": "wurtzite (P6₃mc), (11-20) with 10 layers (1.6 nm)", "r²SCAN+rVV10": 3.72, "one-shot HSE06": 4.45}, {"member": "zinc blende (F-43m), (110) with 10 layers (1.5 nm)", "r²SCAN+rVV10": 3.25, "one-shot HSE06": 4.02, "HSE06": 4.03}], "agreement": {"margin": 0.05, "all methods": {"on_each_member's_sign": {"agree": 7, "disagree": 0}, "on_each_pair's_order": {"agree": 14, "disagree": 0, "too_close_to_tell": 7}}, "one-shot HSE06 against r²SCAN+rVV10": {"on_each_member's_sign": {"agree": 7, "disagree": 0}, "on_each_pair's_order": {"agree": 15, "disagree": 0, "too_close_to_tell": 6}, "mean_difference": 0.721, "mean_absolute_difference_as_percent_of_the_mean_size": 21.8, "mean_absolute_difference_in_changes_between_members_as_percent_of_their_mean_size": 10.5}, "HSE06 against r²SCAN+rVV10": {"on_each_member's_sign": {"agree": 6, "disagree": 0}, "on_each_pair's_order": {"agree": 11, "disagree": 0, "too_close_to_tell": 4}, "mean_difference": 0.703, "mean_absolute_difference_as_percent_of_the_mean_size": 21.7, "mean_absolute_difference_in_changes_between_members_as_percent_of_their_mean_size": 13.1}}}, {"quantity": "the crystal's ionisation energy through the film's faces, as their mean, in eV", "methods_and_checks": ["Single points, in VASP unless another code is named, on r²SCAN+rVV10 structures that the learned potential PET-MAD searched, at 0 K with static nuclei. One-shot HSE06 is HSE06's energy and levels on r²SCAN+rVV10's orbitals, without self-consistency. The crystals' ionisation energies in HSE06, one-shot or self-consistent, against 9 from photoemission on oxides and GaN: 7% off on average (our mark is 10%), and 3 are too large in size; the changes between them are 71% off (mark 50%), and 24 of 27 go the right way. This missed our marks. A search with twice the effort, from another seed, found a lower form, by over 0.02 J/m², in 0 of 40 bare films that keep their phase. The largest gain was 0.00 J/m², or 0% of their mean surface energy. The records give the forms so found, but a film with no such start may have missed as much. One-shot gaps are wider than self-consistent ones by 10% in TiO2, 32% in CeO2, and within 5% of them in our other compounds that had both."], "members": [{"member": "body-centred tetragonal (P4₂/mnm), (100) with 6 layers (1.6 nm)", "r²SCAN+rVV10": 6.22, "one-shot HSE06": 6.79, "HSE06": 6.68}, {"member": "layered hexagonal (P6₃/mmc), (0001) with 8 layers (1.7 nm)", "r²SCAN+rVV10": 5.03, "one-shot HSE06": 5.58, "HSE06": 5.46}, {"member": "rock salt (Fm-3m), (100) with 8 layers (1.6 nm)", "r²SCAN+rVV10": 4.84, "one-shot HSE06": 5.39, "HSE06": 5.25}, {"member": "rock salt (Fm-3m), (110) with 10 layers (1.4 nm)", "r²SCAN+rVV10": 5.51, "one-shot HSE06": 6.07, "HSE06": 5.82}, {"member": "wurtzite (P6₃mc), (0001) with 6 layers (1.5 nm)", "note": "A film that we count as having left this phase is 0.69 J/m² lower in r²SCAN+rVV10. Its faces have over 11 μC/cm² of uncancelled charge. The gap of the film is closed in r²SCAN+rVV10, so electrons may have moved between its faces or into empty states. Its k-mesh is then too coarse, so its energies and the vacuum's step are unsure, and no band edge is given. Any faces with which it leaves its phase are passed over, so its faces needn't be those that it has at other thicknesses."}, {"member": "wurtzite (P6₃mc), (10-10) with 6 layers (1.6 nm)", "r²SCAN+rVV10": 6.25, "one-shot HSE06": 6.81, "HSE06": 6.68}, {"member": "wurtzite (P6₃mc), (11-20) with 10 layers (1.6 nm)", "r²SCAN+rVV10": 6.22, "one-shot HSE06": 6.78}, {"member": "zinc blende (F-43m), (110) with 10 layers (1.5 nm)", "r²SCAN+rVV10": 6.43, "one-shot HSE06": 7.0, "HSE06": 6.88}], "agreement": {"margin": 0.05, "all methods": {"on_each_member's_sign": {"agree": 7, "disagree": 0}, "on_each_pair's_order": {"agree": 18, "disagree": 0, "too_close_to_tell": 3}}, "one-shot HSE06 against r²SCAN+rVV10": {"on_each_member's_sign": {"agree": 7, "disagree": 0}, "on_each_pair's_order": {"agree": 18, "disagree": 0, "too_close_to_tell": 3}, "mean_difference": 0.56, "mean_absolute_difference_as_percent_of_the_mean_size": 9.7, "mean_absolute_difference_in_changes_between_members_as_percent_of_their_mean_size": 1.3}, "HSE06 against r²SCAN+rVV10": {"on_each_member's_sign": {"agree": 6, "disagree": 0}, "on_each_pair's_order": {"agree": 14, "disagree": 0, "too_close_to_tell": 1}, "mean_difference": 0.415, "mean_absolute_difference_as_percent_of_the_mean_size": 7.3, "mean_absolute_difference_in_changes_between_members_as_percent_of_their_mean_size": 7.1}}}, {"quantity": "the mean surface stress, in N/m", "methods_and_checks": ["Single points, in VASP unless another code is named, on r²SCAN+rVV10 structures that the learned potential PET-MAD searched, at 0 K with static nuclei. One-shot HSE06 is HSE06's energy and levels on r²SCAN+rVV10's orbitals, without self-consistency. It hasn't been checked against measurements. A search with twice the effort, from another seed, found a lower form, by over 0.02 J/m², in 0 of 40 bare films that keep their phase. The largest gain was 0.00 J/m², or 0% of their mean surface energy. The records give the forms so found, but a film with no such start may have missed as much."], "members": [{"member": "body-centred tetragonal (P4₂/mnm), (100) with 6 layers (1.6 nm)", "r²SCAN+rVV10": -2.7}, {"member": "layered hexagonal (P6₃/mmc), (0001) with 8 layers (1.7 nm)", "r²SCAN+rVV10": 4.65}, {"member": "rock salt (Fm-3m), (100) with 8 layers (1.6 nm)", "r²SCAN+rVV10": 6.13}, {"member": "rock salt (Fm-3m), (110) with 10 layers (1.4 nm)", "r²SCAN+rVV10": 1.18}, {"member": "wurtzite (P6₃mc), (0001) with 6 layers (1.5 nm)", "note": "A film that we count as having left this phase is 0.69 J/m² lower in r²SCAN+rVV10. Its faces have over 11 μC/cm² of uncancelled charge. The gap of the film is closed in r²SCAN+rVV10, so electrons may have moved between its faces or into empty states. Its k-mesh is then too coarse, so its energies and the vacuum's step are unsure, and no band edge is given. Any faces with which it leaves its phase are passed over, so its faces needn't be those that it has at other thicknesses."}, {"member": "wurtzite (P6₃mc), (10-10) with 6 layers (1.6 nm)", "r²SCAN+rVV10": -1.89}, {"member": "wurtzite (P6₃mc), (11-20) with 10 layers (1.6 nm)", "r²SCAN+rVV10": -0.79}, {"member": "zinc blende (F-43m), (110) with 10 layers (1.5 nm)", "r²SCAN+rVV10": -0.9}]}, {"quantity": "the polar shift in the film's middle, as a percentage of the crystal's", "methods_and_checks": ["Single points, in VASP unless another code is named, on r²SCAN+rVV10 structures that the learned potential PET-MAD searched, at 0 K with static nuclei. One-shot HSE06 is HSE06's energy and levels on r²SCAN+rVV10's orbitals, without self-consistency. It hasn't been checked against measurements. A search with twice the effort, from another seed, found a lower form, by over 0.02 J/m², in 0 of 40 bare films that keep their phase. The largest gain was 0.00 J/m², or 0% of their mean surface energy. The records give the forms so found, but a film with no such start may have missed as much."], "members": [{"member": "wurtzite (P6₃mc), (0001) with 6 layers (1.5 nm)", "note": "A film that we count as having left this phase is 0.69 J/m² lower in r²SCAN+rVV10. Its faces have over 11 μC/cm² of uncancelled charge. The gap of the film is closed in r²SCAN+rVV10, so electrons may have moved between its faces or into empty states. Its k-mesh is then too coarse, so its energies and the vacuum's step are unsure, and no band edge is given. Any faces with which it leaves its phase are passed over, so its faces needn't be those that it has at other thicknesses.", "r²SCAN+rVV10": 83.0}, {"member": "wurtzite (P6₃mc), (10-10) with 6 layers (1.6 nm)", "r²SCAN+rVV10": 100.0}, {"member": "wurtzite (P6₃mc), (11-20) with 10 layers (1.6 nm)", "r²SCAN+rVV10": 100.0}]}]}